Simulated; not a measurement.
{"formula": "Sr2MgNiIn6", "space_group": "P-3m1", "property": "Bader charges", "method": {"name": "r²SCAN, with Bader's analysis of the density", "program": "our DFT code", "known_error": "In our tests on over 100 crystals, our DFT code's and VASP's mean charges of an element differed by 0.01 e in the median, and by about 0.3 e at most, in perchlorates, where our DFT code's match a calculation with all the electrons."}, "notes": ["A Bader charge is not an oxidation state: in a salt it's usually smaller, and in an alloy it also counts how the atoms share the space.", "Our own script averages the atoms' charges, and gives any maximum of the density on a bond between two like atoms of a non-metal or metalloid to those atoms.", "Electrons between the atoms, as in an electride, count as an atom's unless the density has a maximum there."], "structure": {"cell": {"a": 6.959, "c": 6.278}, "sites": [["Sr", "2d", "1/3", "2/3", 0.1636], ["Mg", "1a", 0, 0, 0], ["Ni", "1b", 0, 0, 0.5], ["In", "6i", 0.1891, 0.8109, 0.6837]], "relaxed_in": "r²SCAN", "starting_structure": "a calculated one from the Alexandria database"}, "values": {"mean_charges_e": {"Sr": 1.34, "Mg": 1.45, "Ni": -0.64, "In": -0.58}, "mean_basin_volumes_Å3": {"Sr": 21.5, "Mg": 8.5, "Ni": 16.5, "In": 32.5}}, "ground_state": {"method": "r²SCAN", "program": "our DFT code", "energy_above_hull_meV_per_atom": 83, "magnetic_order": "none"}, "run_times": {"this_property": ["Our DFT code, r²SCAN single point with Bader charges (10 atoms, 384 k-points): 51 s on 4 vCPUs (AMD EPYC)."]}}